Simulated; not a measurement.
{"formula": "YCrS3", "space_group": "Pnma", "property": "band gap", "method": {"name": "HSE06, without phonons or spin–orbit coupling", "program": "dft", "known_error": "In our tests on 44 magnetic insulators of 3d metals, HSE06 missed the measured gap, mostly an edge of absorption, by 0.7 eV on average, and was usually too wide."}, "notes": ["HSE06 can open a false gap in a magnetic chalcogenide, pnictide or intermetallic compound of V, Cr, Fe, Co or Ni that is really a metal, or make a real gap far too wide: in one of our tests three times the measured one.", "The remaining notes are on the crystal's structure and ground state.", "r²SCAN can choose the wrong magnetic order, or give one to a crystal that really has none."], "structure": {"cell": {"a": 7.621, "b": 3.707, "c": 12.871}, "sites": [["Y", "4c", 0.0897, 0.25, 0.1717], ["Cr", "4c", 0.3443, 0.25, 0.9502], ["S", "4c", 0.1929, 0.25, 0.7891], ["S", "4c", 0.3416, 0.25, 0.5079], ["S", "4c", 0.4852, 0.25, 0.1132]], "relaxed_in": "r²SCAN", "starting_structure": "a guess, made by putting other elements into another crystal's structure, and relaxing or resizing it with learned potentials"}, "values": {"band_gap_eV": 1.16, "gap_type": "direct", "valence_top_at": "Γ", "conduction_bottom_at": "Γ", "least_direct_gap_eV": 1.16}, "ground_state": {"method": "r²SCAN", "program": "dft", "energy_above_hull_meV_per_atom": 32, "band_gap_eV": 0.71, "magnetic_order": "antiferromagnetic"}, "run_times": {"this_property": ["HSE06 single point with band energies, 2 runs (20 atoms, 30 k-points, bands at 3 k-points, spin-polarised): 58 to 62 s each on 16 vCPUs (AMD EPYC).", "PBEsol+U single point, 6 runs (20 atoms, 8 k-points, spin-polarised): 12 to 14 s each on 4 vCPUs (AMD EPYC), summing to 76 s.", "PBEsol+U search for the lowest filling of the orbitals (20 atoms, 8 k-points, spin-polarised, light settings): 11 s on 4 vCPUs (AMD EPYC).", "Together these used 38 vCPU-minutes."]}}